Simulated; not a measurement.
{"formula": "LaS", "space_group": "Fm-3m", "property": "the optical frequencies, with the atoms that move in each", "method": {"name": "lattice dynamics at Γ, starting from the crystal as relaxed in PBEsol", "program": "our DFT code", "run_in": "PBEsol", "as_run": ["Our DFT code calculated the vibrations at Γ by perturbation theory in PBEsol, for the relaxed crystal."], "in_general": "The harmonic frequencies at the zone centre of the primitive cell are calculated in the ground state's own method and magnetic order, for a metal or an insulator. They leave out the longitudinal shift, anharmonicity and the rest of the zone, so they can't show that a crystal is stable. Against 15 or more crystals' measurements, r²SCAN's and HSE06's highest frequency was typically 2 or 3% off, more if soft. Our DFT code gives the force constants, or VASP the forces on displaced atoms, from which our own scripts take them. The scripts impose the crystal's symmetry and the acoustic sum rule, and find the modes."}, "notes": ["Our DFT code calculated the vibrations at Γ by perturbation theory in PBEsol, for the relaxed crystal."], "values": {"lowest_optical_vibration_at_Γ_in_cm⁻¹": 268, "highest_vibration_at_Γ_without_the_longitudinal_shift_in_cm⁻¹": 268}, "structure": {"cell": {"a": 5.805}, "sites": [["La", "4a", 0, 0, 0], ["S", "4b", 0.5, 0.5, 0.5]], "relaxed_in": "PBEsol", "starting_structure": "a measured one from the Crystallography Open Database"}, "notes_on_the_results": {"notes": ["Optical vibrations at Γ in cm⁻¹: 268 (×3). Its kinetic energy is 81% S and 19% La.", "Each element's frequency in cm⁻¹, if one of its atoms moved in every primitive cell, all in step, with the other atoms held, as a root mean square over sites and directions: La 116 and S 241. The root mean square of all the frequencies at Γ, with the three acoustic ones as zero, is 189 cm⁻¹."]}, "run_times": {"this_calculation": ["Our DFT code, PBEsol DFPT Γ-point phonons with their ground state (2 atoms, 16×16×16 k-mesh): 16 s on 4 vCPUs (Intel Xeon)."]}}